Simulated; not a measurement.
{"formula": "Rb3TlU2Te6", "space_group": "C2/m", "property": "electric field gradients and quadrupole couplings", "method": {"name": "r²SCAN+rVV10", "program": "dft", "known_error": "In our tests on 74 crystals, none a known magnet or with a U, 83 quadrupole couplings lay typically 10% from the measured ones, but small ones can be far off, and in four salts with nearly degenerate d orbitals Fe's Mössbauer splittings were mostly 1.6 to 3 times too large."}, "notes": ["The gradients are for atoms at rest. Vzz is the tensor's principal value of largest size. A coupling is the size of eQVzz/h, for the isotope's tabulated quadrupole moment Q (Stone, IAEA, INDC(NDS)-0833, 2021). A site's number counts its element's sites in the structure's order.", "Spin–orbit coupling is left out, which can move the gradients at and beside Tl, U and Te. In our tests it moved some heavy elements' by next to nothing, and Bi's in Bi₂Se₃ by over half.", "We haven't compared a gradient at Tl with measurement, so the known error doesn't cover it.", "The gradients are those of the magnetic state, whose order, uneven filling of the orbitals or slight distortion can give a site a gradient or an asymmetry that the structure's symmetry forbids. Where it makes a site's atoms differ, the largest is given. An NQR line leaves out the hyperfine field of that order, which would split it.", "The remaining notes are on the crystal's structure and ground state.", "A partly filled 5f shell has several states in r²SCAN, and a calculation can end in one that is up to 0.1 eV per atom above the lowest, with another gap and another ranking of the magnetic orders.", "The ground state's moments on uranium are the spins alone, without the orbital moments that spin–orbit coupling brings. The real moments on uranium, and their order, may be quite different, or they may vanish.", "With moments on an open 5f shell, the gap in r²SCAN+rVV10 was typically one to two thirds of HSE06's in our tests, both without spin–orbit coupling, which may narrow them.", "r²SCAN+rVV10 can choose the wrong magnetic order, or give one to a crystal that really has none."], "caution": "Some of these results are doubtful; see the notes after them.", "values": {"sites": {"Rb1": {"Vzz_1e21_V_per_m2": 4.41, "asymmetry": 0.8, "Vzz_axis": "at 80° to its shortest bond (to Te)", "isotope": "87Rb", "quadrupole_coupling_size_MHz": 14.2, "highest_NQR_line_MHz": 7.85}, "Rb2": {"Vzz_1e21_V_per_m2": 2.61, "asymmetry": 0.82, "Vzz_axis": "along b", "isotope": "87Rb", "quadrupole_coupling_size_MHz": 8.43, "highest_NQR_line_MHz": 4.66}, "Tl": {"Vzz_1e21_V_per_m2": 8.36, "asymmetry": 0.31}, "U": {"Vzz_1e21_V_per_m2": null}, "Te1": {"Vzz_1e21_V_per_m2": 3.89, "asymmetry": 0.03}, "Te2": {"Vzz_1e21_V_per_m2": 1.8, "asymmetry": 0.85}, "Te3": {"Vzz_1e21_V_per_m2": 6.41, "asymmetry": 0.93}}}, "structure": {"cell": {"a": 21.131, "b": 4.624, "c": 10.03, "beta": 105.69}, "sites": [["Rb", "2a", 0, 0, 0], ["Rb", "4i", 0.3466, 0, 0.6611], ["Tl", "2c", 0, 0, 0.5], ["U", "4i", 0.3313, 0, 0.1662], ["Te", "4i", 0.171, 0, 0.6314], ["Te", "4i", 0.178, 0, 0.057], ["Te", "4i", 0.4747, 0, 0.2456]], "relaxed_in": "r²SCAN+rVV10", "starting_structure": "a calculated one from the Alexandria database"}, "ground_state": {"method": "r²SCAN+rVV10", "program": "dft", "energy_above_hull_meV_per_atom": 12, "magnetic_order": "antiferromagnetic"}, "notes_on_the_results": {"notes": ["In 10²¹ V/m², Vzz comes out as +4.15 (asymmetry 0.14) at U. That isn't given as a value, since the f shell may be partly filled, and this calculation can't be relied on for which of its orbitals are filled.", "Where the asymmetry is near 1, Vzz's sign and axis say little.", "The remaining notes are on the crystal's structure and ground state.", "In its magnetic order, a distortion strains the crystal by up to 0.4% and shifts atoms by up to 0.01 Å, which is averaged out in the structure that is given.", "The ground state's band edges weren't searched for again with spin–orbit coupling, so its gap with that may be too wide."]}, "run_times": {"this_property": ["r²SCAN+rVV10 single point with electric field gradients (24 atoms, 48 k-points, spin-polarised): 37 min on 16 vCPUs (Intel Xeon)."]}}